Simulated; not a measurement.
{"formula": "BaCuAgSb2", "space_group": "P4/nmm", "property": "surface energy and work function", "of": {"face": "(1 1 2)", "termination": "Cu, with Sb at 0.15 Å beneath it as cut"}, "method": {"name": "r²SCAN+rVV10 on a slab", "program": "dft", "known_error": "In our r²SCAN tests, work functions were 0.2 eV too low on average and up to 0.7 (37 faces of 16 crystals), and five elements' mean surface energies within 21% of measurement; compounds' are untested."}, "notes": ["The surface stress is rough: in our test on one face of a metal, it went from 0.8 to 1.9 N/m with the mesh and the thickness.", "The cut breaks 9.2 Ba–Sb (3.56 to 3.63 Å), 4.6 Ag–Sb (2.85 Å), 4.6 Ba–Ag (3.62 Å), 4.6 Ba–Cu (3.66 Å), 4.6 Cu–Sb (2.71 Å) and 2.3 Ag–Ag (3.36 Å) bonds per nm², for the two new faces together.", "The slab is bare and stoichiometric. A learned potential (PET-OMat) chose its cut and starting positions, from which r²SCAN+rVV10 relaxed it. A reconstruction may have been missed, and no other thickness was tried.", "The values leave out spin–orbit coupling."], "structure": {"origin_choice": 2, "cell": {"a": 4.756, "c": 10.965}, "sites": [["Ba", "2c", 0.25, 0.25, 0.2494], ["Cu", "2c", 0.25, 0.25, 0.6181], ["Ag", "2a", 0.75, 0.25, 0], ["Sb", "2b", 0.75, 0.25, 0.5], ["Sb", "2c", 0.25, 0.25, 0.8561]], "relaxed_in": "r²SCAN+rVV10", "starting_structure": "a calculated one from the Open Quantum Materials Database", "slab": {"atoms": 40, "thickness_A": 11.5, "surface_cell": {"a": 6.73, "b": 12.86, "gamma": 90.0}}}, "values": {"surface_energy_J_per_m2": 0.74, "work_function_eV": 4.05, "tensile_surface_stress_averaged_over_directions_N_per_m": 0.4, "outer_atoms_move_out_from_slab_middle_A": {"Cu": -0.62}}, "ground_state": {"method": "r²SCAN+rVV10", "program": "dft", "energy_above_hull_meV_per_atom": 0, "magnetic_order": "none"}, "run_times": {"this_property": ["The learned potential PET-OMat, first guess at the structure, which DFT may not use (10 atoms): 12 s on 4 vCPUs (Intel Xeon).", "The learned potential PET-OMat, screening and relaxations of candidate slabs, 3 runs (at most 112 atoms): from 23 s (1 face) to 4.1 min (13 faces) on 16 vCPUs (AMD EPYC), summing to 4.9 min.", "r²SCAN+rVV10 relaxation in a fixed cell, 4 runs (cell with vacuum, 5 steps): from 19 s (10 atoms, 64 k-points) to 2.1 min (40 atoms, 18 k-points) on 16 vCPUs, summing to 3.7 min.", "r²SCAN+rVV10 single point, 7 runs: from 13 s (10 atoms, 864 k-points) to 56 s (40 atoms, 45 k-points, cell with vacuum) on 16 vCPUs, summing to 4.7 min.", "r²SCAN+rVV10 single point (10 atoms, 144 k-points, cell with vacuum): 34 s on 4 vCPUs (AMD EPYC).", "Together these used 3.6 vCPU-hours.", "These runs were for 4 cuts of its faces together."]}}